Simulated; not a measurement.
{"formula": "La2SiO5", "space_group": "P2_1/c", "property": "point defect", "of": {"defect": "interstitial H"}, "method": {"name": "DD-RSH-CAM supercell at one k-point, with the atoms held where r²SCAN left them after a search in PBEsol, and corrected for its size", "program": "VASP 6.6.1, with our DFT code for the band gap and the permittivities, and pydefect 0.10.1 for the correction", "known_error": "Hydrogen's levels were 0.13 eV from measured ones on average in eight semiconductors, though in wide gaps it came out deep where a shallow state is also seen."}, "notes": ["Charges from +1 to −3 were calculated, in a supercell of 64 atoms whose images lie 9.7 Å apart. There, at one mean-value k-point, away from Γ, VASP relaxed 17 defect structures with PBEsol, and then, with r²SCAN, the best at each charge that the defect held. A relaxation stops, often at its first step in the second functional, once it is predicted to gain under 4 meV more in the first or 8 meV in the second, and that gain is counted. One that runs out of steps may have up to 50 meV left. The size correction (after Kumagai and Oba) uses a static permittivity of 13.3 to 15.9 by axis.", "The study in r²SCAN has these doubts. A charge more negative than −1 would be unusual for this defect, and isn't counted. Its last electrons may be trapped on the host's atoms beside it. Whether a charge more negative than −1 is stable isn't known, since that turns on an energy that this method can't give. The hybrid ran only on its structures, so a level beside a charge of −3 isn't settled here either.", "Only its likeliest places were calculated, so a lower one may have been missed. Only the nearest neighbours are listed, so longer bonds may be left out.", "In our tests on nine oxides of Zn, Cd or main-group metals, DD-RSH-CAM's gap was always wider than the measured one, by 0.7 eV on average. So this gap may be too wide, and levels may lie nearer one edge or both than is given.", "The remaining notes are on the crystal's structure and ground state.", "The gap in r²SCAN is typically 20 to 30% too narrow, by our tests."], "caution": "Some of these results are doubtful; see the notes after them.", "values": {"host_band_gap_eV": 7.71, "stable_charges": [1, -1], "further_charges_may_be_stable": true, "transition_levels": [{"charges": "+1/-1", "above_valence_band_eV": 5.04, "below_conduction_band_eV": 2.67}]}, "structure": {"cell": {"a": 9.307, "b": 7.591, "c": 7.023, "beta": 108.86}, "sites": [["La", "4e", 0.0106, 0.125, 0.233], ["La", "4e", 0.3895, 0.1566, 0.0947], ["Si", "4e", 0.299, 0.5755, 0.0421], ["O", "4e", 0.112, 0.1269, 0.9531], ["O", "4e", 0.1207, 0.6313, 0.9944], ["O", "4e", 0.2916, 0.0725, 0.3674], ["O", "4e", 0.3656, 0.0372, 0.7515], ["O", "4e", 0.4087, 0.7412, 0.0529]], "relaxed_in": "r²SCAN", "starting_structure": "a calculated one from the Materials Project"}, "ground_state": {"method": "r²SCAN", "program": "our DFT code", "energy_above_hull_meV_per_atom": 0, "magnetic_order": "none"}, "notes_on_the_results": {"notes": ["VASP then ran DD-RSH-CAM on five of the defect's structures and on the perfect cell, with the atoms held. Those are the states that were stable in r²SCAN or might become so, and the hybrid hasn't tested any other charge. The valence-band top is the perfect cell's highest level, moved by r²SCAN's step from its k-point to the true top, and the gap of 7.7 eV is DD-RSH-CAM's by our DFT code. DD-RSH-CAM's share of exact exchange falls from 100% at short range to 28% at long range, which is the inverse of the crystal's electronic permittivity, and is half way between at 0.3 Å.", "As the Fermi level rises through the gap, the defect's charge seems to go from +1 to −1, then −2. (+1/−1) lies 5.04 eV above the valence-band top and 2.67 eV below the conduction-band bottom. It takes more than one electron at once (negative U), and there the charge 0 lies 1.34 eV higher. (−1/−2) isn't settled, and came out 7.28 eV above the valence-band top and 0.43 eV below the conduction-band bottom.", "Counting from the valence-band top, the study from r²SCAN's energies, in HSE06's gap of 6.2 eV, has (+1/−1) at 3.88 eV; (−1/−3) at 6.23 eV. That puts (+1/−1) 2.35 eV and (−1/−3) 0.01 eV below HSE06's conduction-band bottom. Not all of that study's levels are settled.", "At a charge of +1, it has 1 O at 1.03 Å. At a charge of −1, it has 3 La at 2.34 to 2.60 Å, 5 O at 2.37 to 2.59 Å and 1 Si at 2.64 Å. At a charge of −2, with one unpaired electron and 87% of the atoms' spin on two La, it has 3 La at 2.31 to 2.65 Å, 5 O at 2.38 to 2.62 Å and 1 Si at 2.62 Å.", "Much of the conduction-band bottom lies on La, whose 4f levels r²SCAN misplaces, so the defect's levels are less sure than usual.", "The remaining notes are on the crystal's structure and ground state.", "Learned potentials relaxed some other structures of this formula and put them higher, and DFT didn't calculate them, so one may still be lower."]}, "run_times": {"this_property": ["Our DFT code, r²SCAN DFPT permittivity and Born charges with their ground state (32 atoms, 24 k-points, further k-points of its own for the field's response): 19 s on 16 vCPUs (AMD EPYC).", "Our DFT code, RPA@r²SCAN dielectric matrix at one q-point with its ground state (32 atoms, 2 k-points, 1,959 empty bands, 150 eV screening cutoff): 80 s on 16 vCPUs (AMD EPYC).", "Our DFT code, DD-RSH-CAM single point (32 atoms, 12 k-points): 1.9 min on 16 vCPUs (AMD EPYC).", "Our DFT code, DD-RSH-CAM's screened stand-in single point with band energies (32 atoms, 12 k-points, bands at 4 k-points): 3.3 min on 16 vCPUs (AMD EPYC).", "Our DFT code, r²SCAN single point (32 atoms, 24 k-points): 11 s on 4 vCPUs (AMD EPYC).", "Our DFT code, HSE06 single point with band energies (32 atoms, 12 k-points, bands at 4 k-points): 3.3 min on 16 vCPUs (AMD EPYC).", "Our DFT code, r²SCAN single point with band energies (32 atoms, 54 k-points, bands at 4 k-points): 13 s on 16 vCPUs (Intel Xeon).", "Our DFT code, r²SCAN DFPT Γ-point phonons, permittivity and Born charges with their ground state (32 atoms, 24 k-points, further k-points of its own for the field's response): 65 s on 16 vCPUs (AMD EPYC).", "pydefect, finite-size charge corrections, 23 runs: 2 to 3 s each on 4 vCPUs, summing to 61 s.", "Its runs, timed or not, include those on the perfect crystal, and the semilocal search for the defect's structures."]}}